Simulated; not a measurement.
{"formula": "Ti3CSe3", "space_group": "P2_1/m", "property": "plasma frequency and Fermi velocity", "method": {"name": "r²SCAN", "program": "The DFT code and BoltzTraP2 26.3.1", "known_error": "In our tests on 28 metals, its plasma frequencies missed the measured ones by 13% in the median and were mostly too high, most of all in the magnets Fe and FeSn, at 1.7 and 2.6 times the measured."}, "notes": ["BoltzTraP2 interpolated the bands from 13160 irreducible k-points. The sums over the Fermi surface are at 300 K, without spin–orbit coupling. The plasma frequency is Drude's, unscreened. All electrons are taken to have one mean free path λ, which isn't calculated. Correlations that make electrons heavier are left out."], "caution": "Some of these results are doubtful; see the notes after them.", "values": {"plasma_frequency_eV": 1.78, "rms_fermi_velocity_1e5_m_per_s": 2.76, "resistivity_times_mean_free_path_1e-16_ohm_m2": 47.0, "lowest_plasma_frequency_eV": 0.53, "highest_plasma_frequency_eV": 2.91, "resistivity_times_mean_free_path_along_best_axis_1e-16_ohm_m2": 18.2, "resistivity_times_mean_free_path_along_worst_axis_1e-16_ohm_m2": 377}, "structure": {"cell": {"a": 7.152, "b": 3.372, "c": 9.93, "beta": 91.09}, "sites": [["Ti", "2e", 0.0948, 0.25, 0.3961], ["Ti", "2e", 0.114, 0.25, 0.8294], ["Ti", "2e", 0.6925, 0.25, 0.3818], ["C", "2e", 0.1145, 0.25, 0.6174], ["Se", "2e", 0.1369, 0.25, 0.1307], ["Se", "2e", 0.6224, 0.25, 0.6254], ["Se", "2e", 0.6304, 0.25, 0.1335]], "relaxed_in": "r²SCAN", "starting_structure": "a calculated one from the Alexandria database"}, "ground_state": {"method": "r²SCAN", "program": "dft", "energy_above_hull_meV_per_atom": 32, "magnetic_order": "none"}, "notes_on_the_results": {"notes": ["The plasma frequency is 2.91 eV along b, 0.87 at 6° from the normal to the ab plane and 0.53 at 6° from a, with a root mean square of 1.78. On their own k-mesh, these sums have 0.27 states per eV and atom at the Fermi level.", "The resistivity times λ is 18.2 × 10⁻¹⁶ Ω m² along b, 165 at 7° from the normal to the ab plane and 377 at 7° from a, with a harmonic mean of 47.0.", "Its free electrons move almost only along one direction. Such a metal often opens a gap by a Peierls distortion, which needs a larger cell or less symmetry than the relaxation allows."]}, "run_times": {"this_property": ["r²SCAN single point with band energies, 24 runs (14 atoms, 192 k-points): from 15 s (bands at 96 k-points) to 53 s (bands at 1,316 k-points) on 16 vCPUs (AMD EPYC), summing to 15 min.", "BoltzTraP2, band interpolation and Boltzmann transport, 4 runs (14 atoms, 6 bands): from 3 s (96 irreducible k-points) to 15 s (1,722 irreducible k-points) on 4 vCPUs (AMD EPYC), summing to 25 s.", "BoltzTraP2, band interpolation and Boltzmann transport, 2 runs (14 atoms, 6 bands): 47 s (4,760 irreducible k-points) and 6.6 min (13,160 irreducible k-points) on 32 vCPUs.", "Together these used 7.9 vCPU-hours."]}}